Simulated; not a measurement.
{"formula": "Th2S5", "space_group": "Pbcn", "property": "point defect", "of": {"defect": "Se on S's site", "site": ["S", "8d", 0.0978, 0.3986, 0.1506]}, "method": {"name": "r²SCAN supercell at one k-point, searched from several starting structures in PBEsol, corrected for its size, and set against HSE06's band edges", "program": "VASP 6.6.1, with our DFT code for the band edges and the permittivity, and pydefect 0.10.1 for the correction"}, "notes": ["The remaining notes are on the crystal's structure and ground state.", "The gap in r²SCAN is typically 20 to 30% too narrow, by our tests."], "caution": "Some of these results are doubtful; see the notes after them.", "values": {"host_band_gap_eV": 2.74, "stable_charges": [2, 0, -2], "further_charges_may_be_stable": true, "transition_levels": [{"charges": "+2/0", "above_valence_band_eV": 0.14, "below_conduction_band_eV": 2.6}, {"charges": "0/-2", "above_valence_band_eV": 2.6, "below_conduction_band_eV": 0.13}], "formation_energy_with_fermi_level_at_valence_band_top_eV": {"+2": -0.12, "0": 0.15, "-1": 2.77, "-2": 5.36}, "formation_energy_with_fermi_level_in_mid_gap_eV": 0.15, "growth_for_these_energies": {"favours_the_defect": "most", "chemical_potentials_from_elements_at_0_K_eV": {"Se": 0.0, "S": -0.15}, "in_equilibrium_with": ["elemental Se", "solid ThS₂ from Alexandria"]}}, "structure": {"cell": {"a": 7.646, "b": 10.226, "c": 7.686}, "sites": [["Th", "8d", 0.2325, 0.1461, 0.0203], ["S", "4c", 0, 0.7517, 0.25], ["S", "8d", 0.0978, 0.3986, 0.1506], ["S", "8d", 0.1381, 0.1082, 0.389]], "relaxed_in": "r²SCAN", "starting_structure": "a calculated one from the Materials Project"}, "ground_state": {"method": "r²SCAN", "program": "our DFT code", "energy_above_hull_meV_per_atom": 0, "magnetic_order": "none"}, "notes_on_the_results": {"notes": ["Charges from +2 to −2 were calculated, in a supercell of 56 atoms whose images lie 10.8 Å apart. There, at one mean-value k-point, away from Γ, VASP relaxed 18 defect structures with PBEsol, and then, with r²SCAN, the best at each charge that the defect held. A relaxation stops, often at its first step in the second functional, once it is predicted to gain under 4 meV more in the first or 8 meV in the second, and that gain is counted. One that runs out of steps may have up to 50 meV left. The size correction (after Kumagai and Oba) uses a static permittivity of 18 to 33 by axis. Of three sites it is on the one that is lowest at a charge of 0, by 0.14 and 0.17 eV in PBEsol. Its other charges were started only there, and on another site its levels may differ.", "Aligned by the mean electrostatic potential, HSE06's valence-band top lies 0.29 eV below r²SCAN's, and its conduction-band bottom 0.33 eV above r²SCAN's, whose gap is 2.11 eV with the supercell's settings. These values leave out spin–orbit coupling, which widens the ground state's gap by 0.02 eV. Unless it is said below, a deep level stays put while those edges move, so its depth changes by that edge's shift.", "The level (+2/0) takes more than one electron at once (negative U), and there the charge +1 lies 0.12 eV higher with its hole self-trapped (and its self-interaction taken out). The level (0/−2) takes more than one electron at once, but there the charge −1 lies 0.01 eV higher, so near that a negative U isn't shown.", "At a charge of 0, it has 2 S at 2.33 to 2.73 Å, where S had 2 S at 2.14 to 2.85 Å. At a charge of +2, it has 1 S at 2.22 Å, where S had 1 S at 2.14 Å. At a charge of −2, it has 2 S at 2.64 to 2.82 Å and 3 Th at 2.83 to 2.98 Å, where S had 2 S at 2.14 to 2.85 Å and 3 Th at 2.96 to 3.16 Å, and lies 0.3 Å off the site.", "Much of the conduction-band bottom lies on Th, whose 5f levels r²SCAN misplaces, so the defect's levels are less sure than usual. That near the valence-band top, and at so high a charge, (+2/0) may not lie in the gap at all, given the error of the correction for the cell's size. That near the conduction-band bottom, and at so high a charge, (0/−2) may not lie in the gap at all, given the error of the correction for the cell's size.", "These further numbers aren't settled. The distortion that traps the hole costs 0.59 eV, so that its light would peak at 2.13 eV.", "With the Fermi level at the valence-band top, the formation energy is 0.13 eV at a charge of +1. By these runs that charge is never stable.", "With the Fermi level less than 0.06 eV above the valence-band top, or less than 0.06 eV below the conduction-band bottom, its energy is below zero, so it would form until it had pushed the Fermi level back.", "The level (+2/0) lies inside r²SCAN's own valence band, and would leave the gap if it moved with that edge to HSE06's. The level (0/−2) lies inside r²SCAN's own conduction band, and would leave the gap if it moved with that edge to HSE06's. An electron that might trap itself beside it wasn't sought. Only the nearest neighbours are listed, so longer bonds may be left out. HSE06 often makes so wide a gap too narrow, by a few tenths of an eV or, in the widest, by over 2 eV, so levels may lie further from one edge or both than is given, and one just inside the true gap may be missed. The edges' error also passes into the formation energies of charged states, and of those with a shallow or localised carrier."], "on_the_method": {"known_error": "This sort of defect wasn't checked systematically, but donors' levels deeper than 0.1 eV were 0.4 eV from measured ones on average, and anion vacancies' 0.6 eV; formation energies were 0.5 eV off for Schottky and Frenkel pairs, nearly all in halides, and a like calculation of neutral oxygen vacancies was 0.8 eV off."}}, "run_times": {"this_property": ["Our DFT code, r²SCAN single point (28 atoms, 3×3×3 k-mesh): 25 s on 4 vCPUs (Intel Xeon).", "Our DFT code, HSE06 single point with band energies (28 atoms, 3×3×3 k-mesh, bands at 5 k-points): 3.5 min on 32 vCPUs (AMD EPYC).", "Our DFT code, r²SCAN single point with band energies (28 atoms, 32 k-points, bands at 4 k-points): 40 s on 4 vCPUs (Intel Xeon).", "Our DFT code, r²SCAN DFPT Γ-point phonons, permittivity and Born charges with their ground state (28 atoms, 36 k-points, 100-point k-mesh for the density and further k-points of its own for the field's response): 7.6 min on 16 vCPUs (Intel Xeon).", "pydefect, finite-size charge corrections, 27 runs: 2 to 4 s each on 4 vCPUs, summing to 73 s.", "Its runs, timed or not, include those on the perfect crystal, and any on an element, but not those behind its hull of competing phases."]}}